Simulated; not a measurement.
{"formula": "Nb4VRu", "space_group": "P4/mmm", "property": "Bader charges", "method": {"name": "r²SCAN, with Bader's analysis of the density", "program": "our DFT code", "known_error": "In our tests on over 100 crystals, our DFT code's and VASP's mean charges of an element differed by 0.01 e in the median, and by about 0.3 e at most, in perchlorates, where our DFT code's match a calculation with all the electrons."}, "notes": ["Sites are numbered by element in the order of the structure's list, and are given only where an element's atoms differ by 0.05 e or more.", "A Bader charge is not an oxidation state: in a salt it's usually smaller, and in an alloy it also counts how the atoms share the space.", "Our own script averages the atoms' charges, and gives any maximum of the density on a bond between two like atoms of a non-metal or metalloid to those atoms.", "Electrons between the atoms, as in an electride, count as an atom's unless the density has a maximum there."], "caution": "The crystal's structure or ground state is in some doubt; see the notes after the results.", "structure": {"cell": {"a": 3.2, "c": 9.658}, "sites": [["Nb", "2g", 0, 0, 0.3365], ["Nb", "2h", 0.5, 0.5, 0.16], ["V", "1a", 0, 0, 0], ["Ru", "1d", 0.5, 0.5, 0.5]], "relaxed_in": "r²SCAN", "starting_structure": "a calculated one from the Alexandria database"}, "values": {"mean_charges_e": {"Nb": 0.25, "V": 0.21, "Ru": -1.22}, "charges_of_unlike_sites_e": {"Nb1": 0.53, "Nb2": -0.02}, "mean_basin_volumes_Å3": {"Nb": 16.6, "V": 13.2, "Ru": 19.3}}, "ground_state": {"method": "r²SCAN", "program": "our DFT code", "energy_above_hull_meV_per_atom": 68, "magnetic_order": "antiferromagnetic", "kind_of_order_is_decided_in_this_method": false}, "notes_on_the_results": {"notes": ["The remaining notes are on the crystal's structure and ground state.", "The magnetic order is undecided, since the lowest states are too close to rank with confidence. Only some starts reach its moments, and DFT often gives such a metal moments that the real one lacks, so this one's may not be real."]}, "run_times": {"this_property": ["Our DFT code, r²SCAN single point with Bader charges (12 atoms, 432 k-points, spin-polarised): 33 s on 16 vCPUs (AMD EPYC)."]}}